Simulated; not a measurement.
{"formula": "Li3N", "space_group": "P6/mmm", "property": "relaxed structure and ground state", "method": {"name": "LDA", "program": "dft", "in_general": "The crystal is relaxed with density functional theory in a plane-wave PAW code, using LDA, the local density approximation, with spin. DFT starts from a learned potential's guess (PET-MAD or PET-OMat) where that lies near the starting structure, and from the starting structure too where the guess goes far. A few collinear magnetic orders are tried wherever a moment survives, and the relaxation keeps the starting symmetry unless such an order lowers it. All this is at 0 K, for perfectly ordered crystals, without zero-point energy, spin–orbit coupling, a Hubbard U or long-range dispersion forces.", "caveats": ["Its PAW files were made for PBE, and in tests two programs' LDA formation energies typically differed by 0.01 eV per atom, and by 0.02 in oxides."]}, "structure": {"cell": {"a": 3.543, "c": 3.786}, "sites": [["Li", "1a", 0, 0, 0], ["Li", "2d", "1/3", "2/3", 0.5], ["N", "1b", 0, 0, 0.5]], "relaxed_in": "LDA", "starting_structure": "a measured one from the Crystallography Open Database", "before_relaxation": {"space_group": "P6/mmm", "cell": {"a": 3.677, "c": 3.88}, "sites": [["Li", "1a", 0, 0, 0], ["Li", "2d", "1/3", "2/3", 0.5], ["N", "1b", 0, 0, 0.5]]}}, "values": {"volume_Å3_per_atom": 10.29, "density_g_per_cm3": 1.41, "formation_energy_eV_per_atom": -0.562, "band_gap_eV": 1.09, "least_direct_gap_eV": 1.56, "magnetic_order": "none"}, "measured": ["Measured at an unlisted temperature: a = 3.677 Å and c = 3.880 Å (Cabana et al., Inorganic Chemistry, 2004; COD 4311893). The relaxed volume is 9.4% smaller."], "notes_on_the_results": {"notes": ["Relaxed Li₃N: space group P6/mmm, 4 atoms in the primitive cell, 10.29 Å³ per atom, 1.41 g/cm³", "Neighbours: Li1 has 2 N at 1.89 Å (180° apart). Li2 has 3 N at 2.05 Å and 3 Li at 2.05 Å. N has 8 Li (2 at 1.89 and 6 at 2.05 Å) [NLi₈ hexagonal bipyramid].", "Formation energy: −0.562 eV per atom, from bcc Li (space group Im-3m) and N₂ molecules.", "Magnetism: no moments survive from a start with parallel spins.", "Band gap (LDA): 1.09 eV, indirect, from A to L. The least direct gap is 1.56 eV, at Γ."]}, "run_times": {"this_calculation": ["LDA single point, 2 runs (4 atoms): 2 s (294 k-points, spin-polarised) and 2 s (1,210 k-points) on 4 vCPUs (AMD EPYC).", "LDA relaxation (4 atoms, 294 k-points, 4 steps): 3 s on 4 vCPUs (AMD EPYC).", "LDA single point with band energies, 3 runs (4 atoms, 294 k-points): from 1 s (bands at 129 k-points) to 2 s (bands at 26 k-points) on 4 vCPUs (AMD EPYC), summing to 4 s.", "Together these used 44 vCPU-seconds."]}}